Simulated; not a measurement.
{"formula": "Cu2CdGeSe2S2", "space_group": "Fmm2", "property": "point defect", "of": {"defect": "Ni on Cu's site"}, "method": {"name": "r²SCAN supercell at one k-point, searched from several starting structures in PBEsol, corrected for its size, and set against HSE06's band edges", "program": "VASP 6.6.1, with our DFT code for the band edges and the permittivity, and pydefect 0.10.1 for the correction", "known_error": "Twenty-nine levels of Ti to Cu, nearly all in tetrahedral semiconductors, were 0.2 eV from measured ones on average, but both in gaps of over 3.5 eV were 0.8 too high; formation energies were 0.5 eV off for Schottky and Frenkel pairs, nearly all in halides, and a like calculation of neutral oxygen vacancies was 0.8 eV off."}, "notes": ["Charges from +3 to −1 were calculated, in a supercell of 48 atoms whose images lie 10.4 Å apart. There, at one mean-value k-point, away from Γ, VASP relaxed 21 defect structures with PBEsol, and then, with r²SCAN, the best at each charge that the defect held. A relaxation stops, often at its first step in the second functional, once it is predicted to gain under 4 meV more in the first or 8 meV in the second, and that gain is counted. One that runs out of steps may have up to 50 meV left. The size correction (after Kumagai and Oba) uses a static permittivity of 11.3 to 11.8 by axis, from our DFT code's perturbation theory with r²SCAN. That functional gives this crystal a direct gap of only 0.48 eV, so the permittivity is a rough one, from a coarse k-mesh that avoids the points of high symmetry.", "Where Ni has a partly filled d or f shell, its levels are less sure, since r²SCAN misplaces such a shell.", "Only the nearest neighbours are listed, so longer bonds may be left out.", "The remaining notes are on the crystal's structure and ground state.", "r²SCAN puts Cu's and Ag's filled d levels too high, so such a compound's gap is typically 0.6 to 1.1 eV too narrow, and can close."], "caution": "Some of these results are doubtful; see the notes after them.", "values": {"host_band_gap_eV": 1.22, "stable_charges": [1, 0], "transition_levels": [{"charges": "+1/0", "above_valence_band_eV": 0.69, "below_conduction_band_eV": 0.52}], "formation_energy_with_fermi_level_at_valence_band_top_eV": {"+1": 0.09, "0": 0.78, "-1": 2.22}, "formation_energy_with_fermi_level_in_mid_gap_eV": 0.7, "growth_for_these_energies": {"favours_the_defect": "most", "chemical_potentials_from_elements_at_0_K_eV": {"Ni": -0.54, "Cu": -0.2}, "in_equilibrium_with": ["the phases into which the crystal would decompose, in its place", "elemental Ge", "solid GeSe₂ from the Materials Project", "solid Cu₅Ge₂S₇ (structure by analogy)", "solid Cu₅Ge₂Se₇ (structure by analogy)", "solid NiGeS from our own calculations"]}, "unpaired_electrons": {"+1": 2, "0": 1}, "capture_of_a_carrier": {"charge_before": 0, "captures": "hole", "zero_phonon_line_eV": 0.69, "relaxation_energy_eV": 0.1, "mean_phonon_energy_meV": null, "huang_rhys_factor": null, "classical_barrier_to_nonradiative_capture_eV": null, "emission_peak_if_radiative_eV": 0.59, "emission_width_at_300_K_eV": 0.17}}, "structure": {"cell": {"a": 7.944, "b": 7.976, "c": 10.792}, "sites": [["Cu", "8b", 0.25, 0.25, 0], ["Cd", "4a", 0, 0, 0.228], ["Ge", "4a", 0, 0, 0.7329], ["Se", "8c", 0, 0.2324, 0.8714], ["S", "8d", 0.2248, 0, 0.6024]], "relaxed_in": "r²SCAN", "starting_structure": "a calculated one from the Open Quantum Materials Database"}, "ground_state": {"method": "r²SCAN", "program": "our DFT code", "energy_above_hull_meV_per_atom": 16, "magnetic_order": "none"}, "notes_on_the_results": {"notes": ["Aligned by the mean electrostatic potential, HSE06's valence-band top lies 0.59 eV below r²SCAN's, and its conduction-band bottom 0.14 eV above r²SCAN's, whose gap is 0.49 eV with the supercell's settings. Unless it is said below, a deep level stays put while those edges move, so its depth changes by that edge's shift.", "No negative state was found to be stable in the gap (though the crossing (0/−1) lies only 0.22 eV inside the conduction band).", "At a charge of +1, with two unpaired electrons and 69% of the atoms' spin on one Ni, it has 2 S at 2.27 Å and 2 Se at 2.42 Å, where Cu had 2 S at 2.29 Å and 2 Se at 2.43 Å. At a charge of 0, with one unpaired electron and 82% of the atoms' spin on one Ni, it has 2 S at 2.23 to 2.26 Å and 2 Se at 2.39 Å, where Cu had 2 S at 2.29 Å and 2 Se at 2.43 Å.", "These energies put the crystal 16 meV per atom above its competing phases of other formulas, which is within the functional's error, so it is taken as level with them, which narrows the chemical potentials' range or fixes them.", "At a charge of 0 the defect can capture a hole from the valence-band top, which frees 0.69 eV. The atoms then move, by 1.6 amu^½ Å in mass-weighted distance, and give 0.10 eV to phonons, so the emission peaks at 0.59 eV. Of that relaxation, 0.04 eV is the correction for the cell's size, mostly for the ions' polarisation beyond it. The motion and its forces are only those within the cell. They relax too little within the cell for the phonons' energy to be told from noise, but by a classical estimate the band is 0.17 eV wide at half its height at 300 K. As it came, that energy is 26 meV, for a Huang–Rhys factor of 3.9, which is only for information. The two states' parabolas cross 0.88 eV up, which is the classical barrier to capture without light. Any error in HSE06's gap passes into these energies. This isn't the light of a transition within Ni's own d or f shells, which wasn't calculated. With so little relaxation the barrier can't be told from noise either. In our tests in GaN, this method's emission peaks were 0.15 to 0.9 eV too low.", "These numbers aren't settled, and are only for information. With the Fermi level at the valence-band top, the formation energy came out at 2.86 eV at a charge of +3."]}, "run_times": {"this_property": ["Our DFT code, r²SCAN single point (8 atoms, 4×4×4 k-mesh): 10 s on 4 vCPUs (Intel Xeon).", "Our DFT code, HSE06 single point with band energies (8 atoms, 5×5×5 k-mesh, bands at 2 k-points): 1.7 min on 16 vCPUs (Intel Xeon).", "Our DFT code, r²SCAN single point with band energies (8 atoms, 5×5×5 k-mesh, bands at 4 k-points): 13 s on 4 vCPUs (Intel Xeon).", "Our DFT code, r²SCAN DFPT permittivity and Born charges with their ground state (8 atoms, 4×4×4 k-mesh): 14 min on 4 vCPUs (Intel Xeon).", "Our DFT code, r²SCAN DFPT Γ-point phonons with their ground state (8 atoms, 4×4×4 k-mesh): 67 s on 16 vCPUs (Intel Xeon).", "pydefect, finite-size charge corrections, 25 runs: 2 to 3 s each on 4 vCPUs, summing to 51 s.", "Its runs, timed or not, include those on the perfect crystal, and any on an element, but not those behind its hull of competing phases."]}}